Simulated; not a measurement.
{"formula": "RbIn3Br4", "space_group": "Cmmm", "property": "effective masses", "method": {"name": "r²SCAN+rVV10 without spin–orbit coupling or phonons, as the bare bands' conductivity masses, averaged over each edge's carriers at 300 K", "program": "The DFT code and BoltzTraP2 26.3.1", "known_error": "In our tests against HSE06 with spin–orbit coupling, r²SCAN's mean masses were 8% off for the electrons of 12 semiconductors and 13% off for the holes of nine, which were mostly too light."}, "notes": ["A carrier's mass is the harmonic mean over directions.", "The distance to the next band is the least at one k-point, among the states within 0.1 eV of the edge.", "Spin–orbit coupling on its heavy atoms can change the masses markedly.", "Coordinates of k are in the reciprocal axes of the conventional cell.", "The remaining notes are on the crystal's structure and ground state.", "The gap of a halide in r²SCAN+rVV10 is typically 25 to 35% too narrow, by our tests."], "structure": {"cell": {"a": 9.369, "b": 13.258, "c": 4.695}, "sites": [["Rb", "2a", 0, 0, 0], ["In", "2b", 0.5, 0, 0], ["In", "4f", 0.25, 0.25, 0.5], ["Br", "4h", 0.2552, 0, 0.5], ["Br", "4i", 0, 0.2522, 0]], "relaxed_in": "r²SCAN+rVV10", "starting_structure": "a calculated one from the Alexandria database"}, "values": {"electron_mass_mₑ": 0.35, "electron_masses_by_direction_mₑ": {"along a": 0.25, "along c": 0.27, "along b": 1.0}, "electron_density_of_states_mass_mₑ": 0.58, "effective_density_of_conduction_states_at_300_K_per_cm3": 1.1e+19, "conduction_bottom_at": "Γ", "distance_to_the_next_conduction_band_eV": 0.27, "hole_mass_mₑ": 0.32, "hole_masses_by_direction_mₑ": {"along b": 0.31, "along c": 0.32, "along a": 0.32}, "hole_density_of_states_mass_mₑ": 0.46, "effective_density_of_valence_states_at_300_K_per_cm3": 7.9e+18, "valence_top_at": "zone-boundary point k = (0, 1, 0.5)", "distance_to_the_next_valence_band_eV": 0.96}, "ground_state": {"method": "r²SCAN+rVV10", "program": "dft", "energy_above_hull_meV_per_atom": 72, "magnetic_order": "none"}, "notes_on_the_results": {"notes": ["The valence band comes within 0.02 eV of its top at Γ too."]}, "run_times": {"this_property": ["r²SCAN+rVV10 single point with band energies (8 atoms, 32 k-points, bands at 45 k-points): 16 s on 4 vCPUs (Intel Xeon).", "r²SCAN+rVV10 single point with band energies, 5 runs (8 atoms, 32 k-points): from 6 s (bands at 135 k-points) to 22 s (bands at 320 k-points) on 16 vCPUs (Intel Xeon), summing to 58 s.", "BoltzTraP2, band interpolation and Boltzmann transport (8 atoms, 3 bands, 438 irreducible k-points): 11 s on 4 vCPUs (AMD EPYC).", "Together these used 17 vCPU-minutes."]}}